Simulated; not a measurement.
{"formula": "C22H40N6NiO2", "space_group": "P-1", "property": "magnetic ground state among collinear orders", "method": {"name": "r²SCAN+rVV10", "program": "dft", "known_error": "On insulators without a U in our tests, it told rightly whether a magnet has a net moment or is an antiferromagnet in 124 of 135, missed measured ordered moments by 0.4 μB on average, and gave an order to 9 of 22 that really have none. Its competing phases and elements may have used any of our builds. Put on one zero, their energies agreed within 0.13 meV per atom in nine of ten, but about one magnetic run in fifty ended in another state."}, "notes": ["The moments are spins alone, and a site's is that within a sphere whose radius is about 0.4 of its atom's shortest bond.", "Without a U, the gap in r²SCAN+rVV10 of a compound with moments on an open d shell can be several times too narrow."], "caution": "Some of these results are doubtful; see the notes after them.", "values": {"magnetic_order": "ferromagnetic", "kind_of_order_is_decided_in_this_method": false, "net_moment_μB_per_formula_unit": 2.0, "magnetisation_T": 0.042, "site_moments_μB": {"Ni": 1.6}}, "structure": {"cell": {"a": 8.218, "b": 8.478, "c": 8.984, "alpha": 68.54, "beta": 71.72, "gamma": 77.06}, "sites": [["N", "2i", 0.0634, 0.0292, 0.7507], ["N", "2i", 0.1902, 0.7872, 0.0109], ["N", "2i", 0.1956, 0.1381, 0.9702], ["H", "2i", 0.0332, 0.0239, 0.2553], ["H", "2i", 0.0649, 0.4151, 0.848], ["H", "2i", 0.0358, 0.4211, 0.2974], ["H", "2i", 0.0954, 0.2187, 0.514], ["H", "2i", 0.1169, 0.4461, 0.0853], ["H", "2i", 0.1159, 0.6912, 0.8627], ["H", "2i", 0.1518, 0.2653, 0.6665], ["H", "2i", 0.1369, 0.5831, 0.4215], ["H", "2i", 0.159, 0.8336, 0.5489], ["H", "2i", 0.2195, 0.7767, 0.3003], ["H", "2i", 0.2725, 1.0132, 0.4462], ["H", "2i", 0.2929, 0.8412, 1.0038], ["H", "2i", 0.3067, 0.566, 0.161], ["H", "2i", 0.3292, 0.9871, 0.7129], ["H", "2i", 0.3266, 0.5367, 0.6578], ["H", "2i", 0.3878, 0.5099, 0.9195], ["H", "2i", 0.4603, 0.7556, 0.3949], ["H", "2i", 0.4509, 0.4808, 0.3663], ["H", "2i", 0.4581, 0.1661, 0.4901], ["H", "2i", 0.499, 0.6907, 0.8212], ["Ni", "1a", 0, 0, 0], ["C", "2i", 0.0571, 0.2086, 0.6455], ["C", "2i", 0.0588, 0.5158, 0.174], ["C", "2i", 0.1243, 0.6966, 0.3146], ["C", "2i", 0.1771, 0.6364, 0.1628], ["C", "2i", 0.2253, 0.7505, 0.8546], ["C", "2i", 0.2284, 0.921, 0.7133], ["C", "2i", 0.2671, 0.8914, 0.5471], ["C", "2i", 0.3378, 0.168, 0.9466], ["C", "2i", 0.3927, 0.6323, 0.8204], ["C", "2i", 0.4283, 0.6035, 0.6546], ["C", "2i", 0.4347, 0.7732, 0.5152], ["O", "2i", 0.4804, 0.2037, 0.9211]], "relaxed_in": "r²SCAN+rVV10", "starting_structure": "a measured one from the Crystallography Open Database"}, "ground_state": {"method": "r²SCAN+rVV10", "program": "dft", "energy_above_hull_meV_per_atom": 91}, "notes_on_the_results": {"notes": ["Its volume ends 5% smaller than in the measured structure from which it began. The calculation leaves out thermal and zero-point expansion.", "The magnetic order is undecided, since the lowest states are too close to rank with confidence. One of them has opposed spins and no net moment, and the values are for another. The spins lie 8.2 Å or more apart and hardly couple, so they would be paramagnetic at all but the lowest temperatures.", "This is the lowest state found from nine collinear starts. With the full k-points, and relaxed only where that promised a gain, the best other state, in which the share of Ni–Ni pairs that are opposed is none at 8.22 Å, all at 8.48 Å and none at 8.98 Å, lies within 0.1 meV per Ni of it.", "Removing the spin costs 1.7 eV with no atom moved, so that wasn't relaxed."]}}